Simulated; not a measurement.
{"formula": "MgSeO4·H2O", "space_group": "C2/c", "property": "refractive index and optical absorption", "method": {"name": "r²SCAN by independent particles, moved to HSE06's gap, without excitons, local fields, phonons or spin–orbit coupling", "program": "dft", "known_error": "In our tests on 54 crystals with direct gaps over 1.2 eV, it missed the refractive index measured below the gap by 3% on average, while Abbe numbers were about a quarter too high, and absorption near the edge was often only half the measured."}, "notes": ["The remaining notes are on the crystal's structure and ground state.", "The gap in r²SCAN is typically 20 to 30% too narrow, by our tests."], "structure": {"cell": {"a": 6.954, "b": 8.146, "c": 7.629, "beta": 116.55}, "sites": [["Mg", "4c", 0.25, 0.25, 0], ["H", "8f", 0.0807, 0.0514, 0.7026], ["Se", "4e", 0, 0.4162, 0.25], ["O", "4e", 0, 0.8759, 0.25], ["O", "8f", 0.0176, 0.3029, 0.0815], ["O", "8f", 0.2165, 0.4669, 0.8496]], "relaxed_in": "r²SCAN", "starting_structure": "a calculated one from the Materials Project"}, "values": {"refractive_index_at_long_wavelengths": 1.63, "electronic_permittivity": 2.66, "refractive_index_at_589_nm": 1.65, "refractive_index_at_589_nm_by_polarisation": {"at 44° from c": 1.63, "along b": 1.64, "at 17° from a": 1.67}, "birefringence_at_long_wavelengths": 0.047, "birefringence_at_589_nm": 0.047, "abbe_number": 62, "onset_of_direct_absorption_at_1_per_μm_eV": 6.7, "onset_above_band_gap_eV": 0.82, "onset_of_direct_absorption_at_10_per_μm_eV": 7.08, "direct_absorption_at_589_nm_per_μm": 0, "efficiency_of_an_ideal_solar_cell_0.5_μm_thick_by_direct_absorption_percent": 0.0}, "ground_state": {"method": "r²SCAN", "program": "dft", "energy_above_hull_meV_per_atom": 0, "magnetic_order": "none"}, "notes_on_the_results": {"notes": ["Every transition is moved up by 1.32 eV, which makes the least direct gap 5.88 eV, as in HSE06. That is also its band gap.", "The transition across r²SCAN's least direct gap, at Γ, is forbidden or nearly so: its Kane energy 2|p|²/m is under 0.01 eV. The first transition at that point whose mean Kane energy is 1 eV or more lies 0.87 eV higher.", "Direct absorption that is under 1 per μm, but can still matter in a thick piece, begins at the least direct gap of 5.88 eV.", "Some polarisation reaches 1 per μm at 6.56 eV, and at 6.92 eV all of them do, a spread of 0.35 eV. The first polarisation lies along b and the last at 27° from a, 90° apart.", "Up to 13 eV, the mean ε₂, smoothed, has peaks of 1.9 at 8.8 eV, 3.3 at 10.3 eV and 3.3 at 12.5 eV.", "The onsets share the error of HSE06's gap. In our tests on crystals other than halides to which it gave 4 to 6 eV, HSE06 missed 14 measured band gaps by 0.4 eV on average, nearly always too narrow, and 28 edges of absorption by as much, either way."]}, "run_times": {"this_property": ["HSE06 single point with band energies (18 atoms, 30 k-points, bands at 4 k-points): 18 s on 16 vCPUs (AMD EPYC).", "r²SCAN single point with independent-particle optics, 2 runs (18 atoms, 96 k-points): 16 s (1 k-point for the optics, 31 empty bands) and 5.0 min (46 empty bands) on 4 vCPUs (AMD EPYC).", "Together these used 26 vCPU-minutes."]}}